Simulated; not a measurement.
{"formula": "La2Cu3", "space_group": "Cmcm", "property": "magnetic ground state among collinear orders", "method": {"name": "r²SCAN", "program": "dft", "known_error": "On metals with no moment on V to Ni or in an f shell in our tests, it told rightly whether a magnet has a net moment or is an antiferromagnet in 4 of 7, gave moments to 7 of 18 that have no magnetic order, and made weak magnets' moments several times too large. Its competing phases and elements may have used any of our builds. Put on one zero, their energies agreed within 0.13 meV per atom in nine of ten, but about one magnetic run in fifty ended in another state."}, "notes": ["The moments are spins alone, and a site's is that within a sphere whose radius is about 0.4 of its atom's shortest bond.", "A label such as La2 counts that element's sites, in the structure's order."], "caution": "Some of these results are doubtful; see the notes after them.", "values": {"magnetic_order": "ferromagnetic", "kind_of_order_is_decided_in_this_method": false, "net_moment_μB_per_formula_unit": 0.26, "magnetisation_T": 0.027, "site_moments_μB": {"La2": 0.1}, "spin_polarisation_at_fermi_level_percent": -10, "list_of_orders": [{"order": "parallel spins", "energy_meV_per_magnetic_atom": 0}, {"order": "no moments", "energy_meV_per_magnetic_atom": 15.0}]}, "structure": {"cell": {"a": 3.873, "b": 26.856, "c": 4.317}, "sites": [["La", "4c", 0, 0.069, 0.25], ["La", "4c", 0, 0.7983, 0.25], ["Cu", "4c", 0, 0.3846, 0.25], ["Cu", "4c", 0, 0.4769, 0.25], ["Cu", "4c", 0, 0.6642, 0.25]], "relaxed_in": "r²SCAN", "starting_structure": "a calculated one from the Alexandria database"}, "ground_state": {"method": "r²SCAN", "program": "dft", "energy_above_hull_meV_per_atom": 9}, "notes_on_the_results": {"notes": ["By their coarse meshes of k-points, the list's energies can be several meV off.", "The polarisation is averaged over about 0.1 eV, and is negative since it favours the minority spin.", "The magnetic order is undecided, since a rougher run with opposed spins, which are slight within the atomic spheres, ended near or below parallel spins and wasn't followed up. The values are for the lowest of the other states. DFT often gives a metal weak moments that the real one lacks, so this one's may not be real.", "No state is clearly lower than this one, of those found from seven collinear starts. The list's distances and energies, per magnetic atom, are from rougher runs with fewer k-points, on the structure relaxed from parallel spins. With the two compared states relaxed and with the full k-points, the best other state lies 10.5 meV per magnetic atom higher. One rougher run, whose opposed spins are slight within the atomic spheres, ended 1.1 meV per magnetic atom below parallel spins, and isn't counted among the other states. So parallel spins may lead by less or not at all. The atoms that count as magnetic here are half of the La."]}}